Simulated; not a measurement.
{"formula": "CrPd6Au5", "space_group": "P2/m", "property": "Mössbauer parameters", "of": {"nucleus": "197Au"}, "method": {"name": "r²SCAN", "program": "dft", "known_error": "Those of linear gold(I) were 11 to 38% too small, and those of square-planar gold(III) up to 1.9 mm/s off, most of all where the measured one is near zero. These runs use the DFT code's usual PAW data, as the ground state did."}, "notes": ["The hyperfine field rests on the calculated magnetic order, leaves out its orbital and dipolar parts, which can be as large, and isn't given as a value. It has hardly been tested at this nucleus, and may be several times off.", "Spin–orbit coupling is left out, which can move the gradients at and beside Au. In our tests it moved some heavy elements' by next to nothing, and Bi's in Bi₂Se₃ by over half.", "The gradients are those of the magnetic state, whose order, uneven filling of the orbitals or slight distortion can give a site a gradient or an asymmetry that the structure's symmetry forbids.", "The remaining notes are on the crystal's structure and ground state.", "r²SCAN puts the magnetic metals Cr, Fe and Co too low in energy beside many of their compounds, so one that has been made can seem unstable, most of all where that element is among its competing phases.", "r²SCAN can give a metal moments that are too large, or that the real one lacks, and can choose the wrong order."], "caution": "Some of these results are doubtful; see the notes after them.", "structure": {"cell": {"a": 4.842, "b": 5.717, "c": 6.915, "beta": 91.81}, "sites": [["Cr", "1a", 0, 0, 0], ["Pd", "2j", 0.5, 0.245, 0], ["Pd", "4o", 0.1633, 0.2467, 0.3281], ["Au", "1b", 0, 0.5, 0], ["Au", "2m", 0.332, 0, 0.6683], ["Au", "2n", 0.3355, 0.5, 0.667]], "relaxed_in": "r²SCAN", "starting_structure": "a calculated one from the Alexandria database"}, "values": {"sites": {"Au1": {"isomer_shift_mm_per_s": null, "quadrupole_splitting_mm_per_s": 0.84, "Vzz_1e21_V_per_m2": 7.26, "asymmetry": 0.75, "Vzz_axis": "along b (towards a neighbouring Cr)", "contact_hyperfine_field_T": null}, "Au2": {"isomer_shift_mm_per_s": null, "quadrupole_splitting_mm_per_s": 0.51, "Vzz_1e21_V_per_m2": 4.41, "asymmetry": 0.73, "Vzz_axis": "along its bonds to Au and Cr", "contact_hyperfine_field_T": null}, "Au3": {"isomer_shift_mm_per_s": null, "quadrupole_splitting_mm_per_s": 0.16, "Vzz_1e21_V_per_m2": 1.46, "asymmetry": 0.34, "Vzz_axis": "at 31° to its shortest bond (to Pd)", "contact_hyperfine_field_T": null}}}, "ground_state": {"method": "r²SCAN", "program": "dft", "energy_above_hull_meV_per_atom": 15, "magnetic_order": "antiferromagnetic"}, "notes_on_the_results": {"notes": ["The parameters are for atoms at rest. Velocities are for the γ ray of 77.3 keV. The splitting has the sign of eQVzz, for the ground level's tabulated quadrupole moment Q of +547 mb (Stone, IAEA, INDC(NDS)-0833, 2021). A site's number counts its element's sites in the structure's order.", "At Au1 the isomer shift comes out as +1.35 mm/s.", "At Au1 the calculation gives a contact hyperfine field of size 59.2 T.", "At Au2 the isomer shift comes out as +0.93 mm/s.", "At Au2 the calculation gives a contact hyperfine field of size 21.4 T.", "At Au3 the isomer shift comes out as +0.35 mm/s.", "At Au3, a coarser mesh of k-points changes the quadrupole splitting by 0.01 mm/s.", "At Au3 the calculation gives a contact hyperfine field of size 10.6 T.", "By Löwdin's projections in the DFT code, Au1's d orbitals hold 9.72 electrons, and dxy + dx²−y² − (dxz + dyz)/2 − dz² is +0.03, with z along the axis of Vzz; Au2's d orbitals hold 9.71 electrons, and dxy + dx²−y² − (dxz + dyz)/2 − dz² is +0.01, with z along the axis of Vzz; Au3's d orbitals hold 9.73 electrons, and dxy + dx²−y² − (dxz + dyz)/2 − dz² is −0.01, with z along the axis of Vzz. These counts move charge from anions to cations, so they compare only between sites with like neighbours, and to about 0.03 electron. A positive imbalance makes Vzz more positive, but uneven p orbitals, which aren't counted, often outweigh it.", "The isomer shift is against a source in Pt, from the density at the nucleus by a straight line that is fitted to the measured shifts of 12 sites. It misses those by nearly a fifth of their range, so the shift isn't given as a value.", "The remaining notes are on the crystal's structure and ground state.", "Another structure of this formula, one built by analogy with a form of Pd₆Au₅Ge, in space group Immm, lies 6 meV per atom below the crystal."]}, "run_times": {"this_property": ["r²SCAN single point with electric field gradients (24 atoms, 528 k-points, spin-polarised): 9.7 min on 16 vCPUs (Intel Xeon).", "r²SCAN single point with electric field gradients on a coarser k-mesh as a check (24 atoms, 240 k-points, spin-polarised): 14 min on 16 vCPUs (Intel Xeon).", "r²SCAN single point (24 atoms, 240 k-points, spin-polarised): 3.5 min on 16 vCPUs (AMD EPYC).", "Together these used 7.3 vCPU-hours."]}}